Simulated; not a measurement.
{"material": "amorphous SiO₂/largely crystalline HfO₂ with an oxide layer of 75% Lu and 25% Al", "family": "dipole layers between amorphous silica and largely crystalline hafnia", "design": {"dopant": "Al", "codopant": "Lu", "share": 75}, "added_cations_1e14_per_cm2": {"Al": 1.81, "Lu": 5.44}, "method": "Learned potentials made this structure. NEP89 quenched the two films, and PET-MAD relaxed them, and then, with every mass set to 25 u, melted the middle of the stack at 5000 K, held it at 3200 K for 4.5 ps, cooled it to 1400 K in 9 ps and then to 100 K, and relaxed it. r²SCAN at 500 eV (PAW, Γ point, dipole correction) then relaxed it for up to 12 steps, towards 0.12 eV/Å. Atoms tagged 0 stayed where the potentials put them, and those tagged 2 moved as one body. The undoped stacks' and crystalline oxides' values were calculated beforehand in the DFT code, with the same PAW files. A threshold shift is the vacuum step of a blank, which is the same stack with a layer of HfO₂, less this stack's.", "check_against_measurements": "This method missed its check: for six elements, differences between mean shifts were 0.32 V off, where 0.25 was allowed and predicting no change gives 0.44. That supports a large change's direction, and not its size. The other quantities are unchecked. Measured with Al alone, in other stacks: +40 mV for each 10¹⁴/cm² (Suarez-Segovia et al., IEEE Electron Device Letters), and +0.12 V for 0.56 nm of its oxide (Zheng et al., IEEE Transactions on Electron Devices, 2022). No measured shift was compared for Lu.", "limits": "There is no silicon channel, gate metal or fixed charge, and the layer was put at the interface by hand. The potentials have no explicit long-range electrostatics. PET-MAD's energies favour large dipoles more than r²SCAN's do, so it probably exaggerates differences between layers. The slab's free faces can set its gap. The melt's height is fixed by an assumed volume for each oxide, which the added thickness mostly repeats.", "note": "This is one small glass. Its step scatters from glass to glass by 0.6 to 1.2 V, depending on the layer, so only the mean of many is a prediction. A state's shares are as the DFT code divides it among the atoms, and another division would give other shares.", "zero_of_the_shifts": "The blank only adds HfO₂ to HfO₂, which should shift nothing, yet its vacuum step lies 0.26 ± 0.05 V from that of the stack with no layer, for an unknown cause. So the zero of these shifts is unsure by about that much, and those from the blank were mostly more negative than the measured ones. This layer's mean shift is negative from the blank and positive from the stack with no layer, so the calculation doesn't show which way it moves a threshold.", "threshold_shift_of_all_cells_V": {"mean": -0.116, "standard_error": 0.075, "cells": 128, "mean_from_the_stack_with_no_layer": 0.149}, "r2SCAN": {"vacuum_step_hafnia_less_silica_eV": -1.953, "slab_gap_eV": 3.836, "highest_filled_state_shares": {"O": 0.93, "Si": 0.0, "Hf": 0.04, "Lu": 0.03, "Al": 0.0}, "lowest_empty_state_shares": {"O": 0.4, "Si": 0.0, "Hf": 0.57, "Lu": 0.02, "Al": 0.0}, "threshold_shift_V": 0.092, "largest_force_left_eV_per_angstrom": 0.053, "dopants": {"Al": {"effective_coordination_number": 3.83, "oxygen_bond_angstrom": 1.76, "share_of_its_oxygens_on_Si": 0.38, "share_of_its_oxygens_on_Hf": 0.75}, "Lu": {"effective_coordination_number": 4.73, "oxygen_bond_angstrom": 2.196, "share_of_its_oxygens_on_Si": 0.48, "share_of_its_oxygens_on_Hf": 0.62}}, "Si_O_Si_bridges": 41, "oxygens_on_one_Si": 14, "O_O_bonds": 0}, "structure_from_the_learned_potentials": {"cell_angstrom": [10.5, 10.5, 29.0], "elements": "O O O O Si O Si O O O O O Si O O Si Si Si O Si Si O O O Si O Si O O Si O O O Si O O O O O Si Si O O Si O O O O O Si Si O O O O O O Si Si O Si O O O Si Si O O Si O O Si O Hf Hf O O O O O O O O O O O O Hf O O Hf Hf O O O Hf Hf O O Hf O Hf Hf O Hf Hf Hf Hf O O Hf O Hf O O O O O O O O O O Hf O O O O Hf Hf Hf Hf O O O O Hf O Hf O O Hf O O O Lu O O O O O Lu Lu Al O Al O Lu O Lu Lu O O O", "tags": "01001111001000010100011011110001001000001110110010001011111100011010110121211222221112211222122211121112112111222212111121112122211212222221211111111111111111111111", "positions_angstrom": [[7.958, 3.794, 7.708], [6.13, 8.533, 10.096], [5.118, 6.359, 5.408], [9.864, 5.05, 6.157], [2.885, 9.747, 9.625], [0.659, 2.722, 9.661], [2.003, 4.731, 11.195], [7.257, 8.903, 12.245], [9.252, 0.925, 7.859], [0.346, 1.408, 5.726], [2.267, 3.893, 12.534], [6.62, 9.999, 7.722], [1.799, 3.466, 8.67], [5.679, 4.941, 7.496], [5.818, 0.955, 5.549], [0.518, 8.5, 14.386], [1.825, 1.175, 6.404], [6.17, 7.811, 11.58], [1.164, 7.209, 6.615], [4.845, 2.131, 6.099], [5.746, 4.946, 5.864], [6.314, 3.878, 9.771], [2.234, 1.572, 15.636], [1.703, 10.051, 6.409], [9.53, 5.435, 11.553], [3.698, 7.175, 15.436], [5.812, 3.544, 13.873], [6.5, 6.239, 11.236], [5.318, 7.782, 7.737], [0.31, 5.913, 7.189], [3.46, 8.271, 6.063], [0.395, 4.937, 10.85], [8.858, 8.914, 8.888], [5.643, 9.071, 8.671], [2.856, 8.829, 10.961], [2.117, 8.838, 8.488], [7.311, 4.863, 5.399], [4.976, 3.59, 5.347], [1.847, 2.175, 7.692], [2.095, 8.552, 6.889], [9.647, 7.579, 9.506], [10.214, 0.212, 10.12], [5.843, 3.955, 12.307], [9.296, 1.217, 6.23], [0.065, 7.254, 15.282], [2.76, 4.074, 9.847], [4.357, 10.012, 8.989], [9.771, 6.56, 8.214], [8.93, 6.688, 10.685], [6.4, 3.652, 8.18], [5.002, 7.804, 6.137], [8.697, 2.614, 5.654], [0.51, 7.917, 10.357], [8.28, 0.032, 5.68], [7.655, 0.545, 9.98], [5.462, 0.675, 11.807], [2.461, 6.292, 11.346], [8.924, 0.034, 9.168], [4.827, 0.734, 13.27], [1.414, 8.058, 12.995], [6.719, 10.214, 6.084], [3.318, 1.574, 5.826], [5.481, 2.404, 7.61], [9.792, 5.402, 13.131], [0.787, 1.344, 10.488], [8.514, 4.124, 6.211], [2.229, 0.659, 10.092], [6.064, 8.851, 5.46], [6.688, 4.647, 11.14], [4.884, 7.817, 12.5], [1.253, 4.799, 7.921], [1.743, 7.738, 11.396], [6.291, 2.405, 21.829], [9.403, 5.842, 19.526], [7.755, 2.403, 23.221], [7.895, 0.692, 15.777], [10.146, 3.965, 20.112], [1.037, 5.905, 21.832], [1.038, 9.41, 21.829], [1.04, 2.408, 21.838], [9.013, 9.418, 21.631], [3.802, 7.659, 23.588], [1.737, 9.324, 15.15], [4.815, 2.238, 13.939], [2.415, 3.759, 19.739], [6.608, 4.151, 23.651], [3.765, 9.42, 21.632], [9.513, 9.53, 19.193], [7.842, 6.814, 18.751], [3.8, 4.157, 23.598], [5.178, 7.654, 22.122], [7.76, 5.902, 23.22], [2.246, 1.77, 18.124], [1.363, 7.658, 23.641], [9.016, 2.406, 21.639], [5.172, 0.656, 22.121], [4.146, 5.543, 16.248], [5.506, 10.126, 14.287], [5.144, 4.633, 14.818], [10.422, 0.658, 22.124], [5.19, 4.13, 20.008], [7.945, 7.005, 16.666], [3.964, 9.122, 19.526], [6.613, 7.653, 23.647], [2.4, 5.93, 19.592], [7.801, 9.803, 14.278], [7.76, 9.407, 23.218], [4.092, 2.619, 19.328], [0.479, 9.86, 17.876], [4.745, 0.676, 19.826], [2.51, 5.905, 23.218], [6.287, 9.405, 21.832], [2.508, 2.407, 23.226], [9.048, 4.157, 23.595], [4.286, 3.174, 17.422], [1.356, 0.655, 23.65], [0.059, 0.759, 20.057], [8.001, 0.478, 19.376], [5.319, 7.68, 19.908], [7.32, 8.095, 15.198], [9.047, 0.655, 23.596], [0.715, 5.801, 18.63], [2.475, 7.914, 19.752], [8.274, 2.555, 19.438], [6.605, 0.656, 23.647], [3.692, 9.712, 17.638], [3.798, 0.658, 23.594], [1.359, 4.159, 23.653], [10.425, 7.658, 22.119], [6.029, 5.84, 19.084], [2.005, 10.382, 16.828], [10.424, 4.155, 22.127], [9.769, 9.45, 14.066], [9.015, 5.908, 21.635], [9.052, 7.659, 23.588], [3.767, 5.903, 21.635], [2.509, 9.41, 23.216], [3.765, 2.41, 21.64], [5.172, 4.152, 22.126], [8.933, 5.223, 16.358], [6.289, 5.901, 21.836], [0.819, 2.46, 19.374], [8.293, 8.987, 17.653], [8.01, 0.836, 12.829], [10.163, 2.976, 14.692], [9.056, 2.652, 12.919], [3.246, 0.337, 13.231], [10.05, 7.732, 20.035], [6.143, 6.053, 17.073], [0.488, 1.696, 12.068], [7.082, 2.349, 17.842], [8.444, 2.908, 16.151], [0.199, 5.168, 15.078], [2.73, 2.876, 16.677], [3.929, 5.864, 18.345], [7.067, 0.094, 11.522], [2.273, 4.452, 16.031], [6.931, 0.212, 17.557], [8.31, 4.272, 11.403], [3.751, 8.654, 13.972], [2.0, 2.068, 13.541], [7.356, 3.233, 14.3], [9.774, 2.561, 18.06], [7.68, 4.497, 19.499]]}, "structure_after_r2SCAN": {"cell_angstrom": [10.5, 10.5, 29.0], "elements": "O O O O Si O Si O O O O O Si O O Si Si Si O Si Si O O O Si O Si O O Si O O O Si O O O O O Si Si O O Si O O O O O Si Si O O O O O O Si Si O Si O O O Si Si O O Si O O Si O Hf Hf O O O O O O O O O O O O Hf O O Hf Hf O O O Hf Hf O O Hf O Hf Hf O Hf Hf Hf Hf O O Hf O Hf O O O O O O O O O O Hf O O O O Hf Hf Hf Hf O O O O Hf O Hf O O Hf O O O Lu O O O O O Lu Lu Al O Al O Lu O Lu Lu O O O", "tags": "01001111001000010100011011110001001000001110110010001011111100011010110121211222221112211222122211121112112111222212111121112122211212222221211111111111111111111111", "positions_angstrom": [[7.958, 3.794, 7.708], [6.185, 8.506, 10.055], [5.118, 6.359, 5.408], [9.864, 5.05, 6.157], [2.886, 9.755, 9.616], [0.635, 2.736, 9.638], [2.06, 4.774, 11.145], [7.319, 8.908, 12.18], [9.252, 0.925, 7.859], [0.346, 1.408, 5.726], [2.275, 3.978, 12.518], [6.62, 9.999, 7.722], [1.799, 3.466, 8.67], [5.679, 4.941, 7.496], [5.818, 0.955, 5.549], [0.554, 8.475, 14.312], [1.825, 1.175, 6.404], [6.245, 7.796, 11.534], [1.164, 7.209, 6.615], [4.845, 2.131, 6.099], [5.746, 4.946, 5.864], [6.329, 3.879, 9.755], [2.401, 1.546, 15.517], [1.703, 10.051, 6.409], [9.597, 5.467, 11.509], [3.844, 7.174, 15.327], [6.03, 3.512, 13.818], [6.564, 6.204, 11.249], [5.318, 7.782, 7.737], [0.31, 5.913, 7.189], [3.46, 8.271, 6.063], [0.461, 4.998, 10.789], [8.858, 8.914, 8.888], [5.643, 9.071, 8.671], [2.831, 8.884, 10.986], [2.117, 8.838, 8.488], [7.311, 4.863, 5.399], [4.976, 3.59, 5.347], [1.847, 2.175, 7.692], [2.095, 8.552, 6.889], [9.663, 7.592, 9.487], [10.242, 0.19, 10.084], [6.048, 3.79, 12.231], [9.296, 1.217, 6.23], [-0.038, 7.27, 15.252], [2.791, 4.042, 9.832], [4.357, 10.012, 8.989], [9.771, 6.56, 8.214], [8.968, 6.739, 10.703], [6.4, 3.652, 8.18], [5.002, 7.804, 6.137], [8.697, 2.614, 5.654], [0.549, 7.913, 10.292], [8.28, 0.032, 5.68], [7.672, 0.571, 9.944], [5.517, 0.716, 11.776], [2.555, 6.322, 11.226], [8.934, 0.029, 9.152], [4.915, 0.769, 13.251], [1.357, 7.903, 12.938], [6.719, 10.214, 6.084], [3.318, 1.574, 5.826], [5.481, 2.404, 7.61], [9.858, 5.393, 13.084], [0.804, 1.336, 10.422], [8.514, 4.124, 6.211], [2.252, 0.69, 10.027], [6.064, 8.851, 5.46], [6.784, 4.626, 11.096], [4.929, 7.803, 12.4], [1.253, 4.799, 7.921], [1.762, 7.724, 11.342], [6.723, 2.39, 21.542], [9.81, 5.823, 19.196], [8.188, 2.388, 22.934], [8.038, 0.697, 15.683], [10.571, 3.966, 19.835], [1.47, 5.891, 21.545], [1.47, 9.395, 21.541], [1.473, 2.394, 21.551], [9.446, 9.404, 21.344], [4.234, 7.644, 23.3], [1.841, 9.218, 15.031], [5.039, 2.223, 14.007], [2.822, 3.741, 19.482], [7.04, 4.136, 23.364], [4.197, 9.405, 21.345], [9.849, 9.516, 18.988], [8.245, 6.797, 18.438], [4.232, 4.142, 23.311], [5.61, 7.639, 21.835], [8.193, 5.887, 22.933], [2.688, 1.703, 17.949], [1.795, 7.643, 23.354], [9.448, 2.391, 21.352], [5.604, 0.641, 21.834], [4.44, 5.555, 16.074], [5.609, 10.111, 14.202], [5.373, 4.726, 14.582], [10.854, 0.644, 21.836], [5.603, 4.108, 19.73], [8.399, 7.031, 16.378], [4.331, 9.069, 19.251], [7.046, 7.638, 23.36], [2.78, 5.889, 19.365], [7.904, 9.839, 14.185], [8.193, 9.392, 22.93], [4.516, 2.604, 19.039], [0.819, 9.839, 17.689], [5.211, 0.638, 19.502], [2.942, 5.891, 22.93], [6.72, 9.39, 21.545], [2.941, 2.392, 22.939], [9.48, 4.142, 23.308], [4.632, 3.205, 17.142], [1.788, 0.64, 23.363], [0.472, 0.744, 19.801], [8.385, 0.486, 19.24], [5.738, 7.687, 19.619], [7.505, 8.099, 15.054], [9.48, 0.64, 23.309], [1.138, 5.785, 18.331], [2.862, 7.872, 19.556], [8.647, 2.559, 19.269], [7.037, 0.641, 23.36], [4.032, 9.669, 17.374], [4.23, 0.644, 23.307], [1.792, 4.144, 23.365], [10.858, 7.643, 21.832], [6.446, 5.826, 18.782], [2.315, 10.338, 16.634], [10.856, 4.14, 21.84], [9.879, 9.492, 13.965], [9.447, 5.893, 21.348], [9.484, 7.644, 23.301], [4.2, 5.888, 21.348], [2.941, 9.395, 22.929], [4.197, 2.396, 21.353], [5.605, 4.137, 21.839], [9.279, 5.1, 16.272], [6.721, 5.886, 21.548], [1.213, 2.437, 19.107], [8.609, 9.013, 17.475], [8.088, 0.861, 12.742], [10.426, 2.951, 14.513], [9.153, 2.674, 12.787], [3.333, 0.405, 13.222], [10.434, 7.701, 19.754], [6.503, 6.018, 16.804], [0.536, 1.68, 11.998], [7.356, 2.341, 17.76], [8.727, 2.848, 16.047], [0.466, 5.119, 14.934], [3.075, 2.839, 16.455], [4.31, 5.864, 18.141], [7.099, 0.106, 11.478], [2.555, 4.399, 15.828], [7.162, 0.193, 17.532], [8.419, 4.285, 11.295], [3.876, 8.679, 13.889], [1.978, 2.12, 13.481], [7.575, 3.25, 14.261], [10.114, 2.504, 17.843], [8.091, 4.505, 19.275]]}, "run_times": ["melt and quench of 2 cells with the learned potential PET-MAD, 64 runs (164 atoms): 2,341 to 5,345 s each on 4 vCPUs (AMD EPYC, Intel Xeon).", "r²SCAN relaxation, 128 runs (164 atoms): 129 to 1,800 s each on 16 vCPUs (AMD EPYC, Intel Xeon).", "HSE06 single point, 4 runs (164 atoms): 453 to 1,175 s each on 16 vCPUs (AMD EPYC, Intel Xeon)."]}